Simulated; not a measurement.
{"formula": "LaPd2Al9", "space_group": "I4_1/amd", "property": "plasma frequency and Fermi velocity", "method": {"name": "r²SCAN", "program": "The DFT code and BoltzTraP2 26.3.1", "known_error": "In our tests on 28 metals, its plasma frequencies missed the measured ones by 13% in the median and were mostly too high, most of all in the magnets Fe and FeSn, at 1.7 and 2.6 times the measured."}, "notes": ["BoltzTraP2 interpolated the bands from 847 irreducible k-points. The sums over the Fermi surface are at 300 K, without spin–orbit coupling. The plasma frequency is Drude's, unscreened. All electrons are taken to have one mean free path λ, which isn't calculated. Correlations that make electrons heavier are left out."], "structure": {"origin_choice": 2, "cell": {"a": 10.726, "c": 7.164}, "sites": [["La", "4a", 0, 0.75, 0.125], ["Pd", "8d", 0, 0, 0.5], ["Al", "4b", 0, 0.25, 0.375], ["Al", "32i", 0.1228, 0.0475, 0.1839]], "relaxed_in": "r²SCAN", "starting_structure": "a calculated one from the Alexandria database"}, "values": {"plasma_frequency_eV": 3.68, "rms_fermi_velocity_1e5_m_per_s": 5.03, "resistivity_times_mean_free_path_1e-16_ohm_m2": 20.0, "lowest_plasma_frequency_eV": 3.1, "highest_plasma_frequency_eV": 4.62, "resistivity_times_mean_free_path_along_best_axis_1e-16_ohm_m2": 14.4, "resistivity_times_mean_free_path_along_worst_axis_1e-16_ohm_m2": 24.9}, "ground_state": {"method": "r²SCAN", "program": "dft", "energy_above_hull_meV_per_atom": 41, "magnetic_order": "none"}, "notes_on_the_results": {"notes": ["The plasma frequency is 3.10 eV in the ab plane and 4.62 along c, with a root mean square of 3.68. On their own k-mesh, these sums have 0.35 states per eV and atom at the Fermi level.", "The resistivity times λ is 24.9 × 10⁻¹⁶ Ω m² in the ab plane and 14.4 along c, with a harmonic mean of 20.0."]}, "run_times": {"this_property": ["r²SCAN single point with band energies, 9 runs (24 atoms, 108 k-points): from 12 s (bands at 60 k-points) to 57 s (bands at 847 k-points) on 16 vCPUs (AMD EPYC), summing to 4.2 min.", "BoltzTraP2, band interpolation and Boltzmann transport, 5 runs (24 atoms): from 3 s (9 bands, 29 irreducible k-points) to 10 s (10 bands, 847 irreducible k-points) on 4 vCPUs (AMD EPYC), summing to 25 s.", "Together these used 68 vCPU-minutes."]}}